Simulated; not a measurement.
{"formula": "Ba6Co25S27", "space_group": "P-1", "property": "a calculation that gave no result", "of": {"calculation": "magnetocrystalline anisotropy", "settings": {"functional": "r2SCAN", "self-consistent": false}}, "method": {"name": "magnetocrystalline anisotropy, for the crystal as relaxed in r²SCAN", "program": "dft"}, "notes": ["The remaining notes are on the crystal's structure and ground state.", "r²SCAN's large moments can open a gap in a chalcogenide or pnictide of Fe, Co or Ni that is really a metal, as FeSe is, though a real gap may also be over twice as wide.", "r²SCAN can choose the wrong magnetic order, or give one to a crystal that really has none.", "r²SCAN puts the magnetic metals Cr, Fe and Co too low in energy beside many of their compounds, so this crystal's energy above the hull may be too high."], "structure": {"cell": {"a": 10.113, "b": 10.195, "c": 10.224, "alpha": 90.34, "beta": 90.41, "gamma": 90.46}, "sites": [["Ba", "2i", 0.1942, 0.495, 0.4968], ["Ba", "2i", 0.499, 0.5015, 0.1958], ["Ba", "2i", 0.4987, 0.8049, 0.5038], ["Co", "1a", 0, 0, 0], ["Co", "2i", 0.1231, 0.1282, 0.3701], ["Co", "2i", 0.1264, 0.1308, 0.6373], ["Co", "2i", 0.1271, 0.3569, 0.1292], ["Co", "2i", 0.1268, 0.6324, 0.1305], ["Co", "2i", 0.1392, 0.3505, 0.8635], ["Co", "2i", 0.1386, 0.6481, 0.8703], ["Co", "2i", 0.1404, 0.871, 0.3546], ["Co", "2i", 0.1409, 0.8658, 0.6481], ["Co", "2i", 0.3554, 0.8595, 0.1265], ["Co", "2i", 0.357, 0.1374, 0.8699], ["Co", "2i", 0.3623, 0.875, 0.8695], ["Co", "2i", 0.3651, 0.1242, 0.1301], ["S", "1h", 0.5, 0.5, 0.5], ["S", "2i", 0.0007, 0.9988, 0.2374], ["S", "2i", 0.0047, 0.7652, 0.0021], ["S", "2i", 0.0062, 0.5002, 0.7542], ["S", "2i", 0.0073, 0.7544, 0.4983], ["S", "2i", 0.2361, 0.0003, 0.9978], ["S", "2i", 0.2426, 0.0009, 0.5018], ["S", "2i", 0.2444, 0.4984, 0.9999], ["S", "2i", 0.2709, 0.2681, 0.2709], ["S", "2i", 0.279, 0.7187, 0.2762], ["S", "2i", 0.2824, 0.2752, 0.7169], ["S", "2i", 0.2846, 0.72, 0.7243], ["S", "2i", 0.4995, 0.7591, 0.9955], ["S", "2i", 0.4991, 0.9944, 0.2441]], "relaxed_in": "r²SCAN", "starting_structure": "a measured one from the Crystallography Open Database"}, "ground_state": {"method": "r²SCAN", "program": "dft", "energy_above_hull_meV_per_atom": 63, "magnetic_order": "ferrimagnetic"}, "notes_on_the_results": {"notes": ["The anisotropy is not settled, since the spins' response to spin–orbit coupling comes out unstable. An unstable response may be the method's fault, or the calculated collinear order may be no minimum.", "The remaining notes are on the crystal's structure and ground state.", "The crystal's relaxation began in space group Pm-3m with 58 atoms in the primitive cell, and didn't keep that symmetry."]}, "run_times": {"this_calculation": ["r²SCAN single point with force-theorem magnetic anisotropy, stopped by an error, 2 runs (58 atoms, 16 k-points, spin-polarised): 25 to 40 min each on 16 vCPUs.", "r²SCAN single point with force-theorem magnetic anisotropy, stopped by an error (58 atoms, 16 k-points, spin-polarised): 33 min on 32 vCPUs (Intel Xeon).", "Together these used 35 vCPU-hours."]}}